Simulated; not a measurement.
{"formula": "ZrIrAl", "space_group": "Pnma", "property": "electric field gradients and quadrupole couplings", "method": {"name": "r²SCAN", "program": "dft", "known_error": "These runs use's own PAW data, which differ from the ground state's."}, "notes": ["The gradients are for atoms at rest. Vzz is the tensor's principal value of largest size. A coupling is the size of eQVzz/h, for the isotope's tabulated quadrupole moment Q (Stone, IAEA, INDC(NDS)-0833, 2021).", "Spin–orbit coupling is left out, which can move the gradients at and beside Ir. In our tests it moved some heavy elements' by next to nothing, and Bi's in Bi₂Se₃ by over half."], "caution": "Some of these results are doubtful; see the notes after them.", "values": {"sites": {"Zr": {"Vzz_1e21_V_per_m2": 4.88, "asymmetry": 0.11, "isotope": "91Zr", "quadrupole_coupling_size_MHz": 20.8, "highest_NQR_line_MHz": 6.22}, "Ir": {"Vzz_1e21_V_per_m2": 27.9, "asymmetry": 0.78, "Vzz_axis": "at 48° to its shortest bond (to Al)", "isotope": "191Ir", "quadrupole_coupling_size_MHz": 550, "highest_NQR_line_MHz": 302}, "Al": {"Vzz_1e21_V_per_m2": -1.43, "asymmetry": 0.59, "isotope": "27Al", "quadrupole_coupling_size_MHz": 5.07, "highest_NQR_line_MHz": 1.44}}}, "structure": {"cell": {"a": 6.434, "b": 4.274, "c": 7.565}, "sites": [["Zr", "4c", 0.0244, 0.25, 0.1796], ["Ir", "4c", 0.2503, 0.25, 0.8876], ["Al", "4c", 0.1416, 0.25, 0.5622]], "relaxed_in": "r²SCAN", "starting_structure": "a calculated one from the Alexandria database"}, "ground_state": {"method": "r²SCAN", "program": "dft", "energy_above_hull_meV_per_atom": 0, "magnetic_order": "none"}, "notes_on_the_results": {"notes": ["By Löwdin's projections in the DFT code, Ir's d orbitals hold 8.10 electrons, and dxy + dx²−y² − (dxz + dyz)/2 − dz² is 0.00, with z along the axis of Vzz. These counts move charge from anions to cations, so they compare only between sites with like neighbours, and to about 0.03 electron. A positive imbalance makes Vzz more positive, but uneven p orbitals, which aren't counted, often outweigh it.", "The gradient at Ir is less sure than the known error says.", "At Zr and Al, a coarser mesh of k-points may change the gradient by up to a quarter, or by 0.04 × 10²¹ V/m² where it is small."]}, "run_times": {"this_property": ["r²SCAN single point with electric field gradients (12 atoms, 840 k-points): 59 s on 4 vCPUs (Intel Xeon).", "r²SCAN single point with electric field gradients on a coarser k-mesh as a check (12 atoms, 420 k-points): 26 s on 4 vCPUs (Intel Xeon).", "r²SCAN single point (12 atoms, 420 k-points): 28 s on 4 vCPUs (AMD EPYC).", "Together these used 7.5 vCPU-minutes."]}}